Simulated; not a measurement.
{"formula": "AgAlSe2", "space_group": "I-42d", "property": "the gap and the moments in HISS, a hybrid with two range separations", "method": {"name": "a middle-range hybrid, starting from the crystal as relaxed in r²SCAN", "program": "dft", "run_in": "HISS", "in_general": "HISS has exact exchange only at middle range (Lucero et al., 2012). Spin–orbit coupling and zero-point motion are left out. Allowing for those, in our tests it usually beat HSE06 in main-group semiconductors above 1.5 eV (tetrahedral ones mostly within 0.3), copper and silver halides, and wide-gap ionic crystals, though there it stays too narrow. Narrower gaps were too wide, and transition-metal oxides' by up to 3 eV. The DFT code gives the levels and the moments, and our own scripts find the band edges among them.", "caveats": ["The authors of HISS fitted its three parameters partly to the band gaps of a small set of solids, and this crystal may have been among them."]}, "notes": ["The DFT code calculated the crystal as relaxed in r²SCAN, with no atom moved, in HISS, which has exact exchange only at middle range, on PBE: at most 36%, where two electrons are 0.8 Å apart, and none where they meet or are far apart."], "values": {"band_gap_by_HISS_in_eV": 2.79, "excess_of_the_least_direct_gap_over_the_band_gap_by_HISS_in_eV": 0}, "structure": {"cell": {"a": 6, "c": 10.939}, "sites": [["Ag", "4a", 0, 0, 0], ["Al", "4b", 0, 0, 0.5], ["Se", "8d", 0.2876, 0.25, 0.125]], "relaxed_in": "r²SCAN", "starting_structure": "a measured one from the Crystallography Open Database"}, "notes_on_the_results": {"notes": ["Band gap (HISS): 2.79 eV, direct, at Γ. r²SCAN's own gap is 1.79 eV, and direct."]}, "run_times": {"this_calculation": ["HISS single point with band energies (8 atoms, 75 k-points, bands at 4 k-points): 54 s on 16 vCPUs (AMD EPYC)."]}}